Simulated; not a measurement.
{"formula": "Mn2TeO6", "space_group": "P4_2/mnm", "property": "magnetic ground state among collinear orders", "method": {"name": "r²SCAN+U (U = 1.7 eV on Mn)", "program": "dft", "known_error": "On oxides and halides with a U in our tests, it told rightly whether a magnet has a net moment or is an antiferromagnet in 158 of 184, missed measured ordered moments by 0.3 μB on average, and gave an order to 10 of 11 that really have none. Its competing phases and elements may have used any of our builds. Put on one zero, their energies agreed within 0.13 meV per atom in nine of ten, but about one magnetic run in fifty ended in another state."}, "notes": ["The moments are spins alone, and a site's is that within a sphere whose radius is about 0.4 of its atom's shortest bond.", "The values with spin–orbit coupling rest on a further run, with no atom moved and the spins started along c. All the others leave it out.", "In our tests on oxides, the gap in r²SCAN with a U missed measured ones by 0.5 eV on average, and was about as often too wide as too narrow."], "caution": "Some of these results are doubtful; see the notes after them.", "structure": {"cell": {"a": 4.718, "c": 8.861}, "sites": [["Mn", "4e", 0, 0, 0.3349], ["Te", "2a", 0, 0, 0], ["O", "4f", 0.2996, 0.2996, 0], ["O", "8j", 0.3147, 0.3147, 0.3348]], "relaxed_in": "r²SCAN+U (U = 1.7 eV on Mn)", "starting_structure": "a calculated one from the Materials Project"}, "values": {"magnetic_order": "antiferromagnetic", "kind_of_order_is_decided_in_this_method": true, "net_moment_μB_per_formula_unit": 0.0, "site_moments_μB": {"Mn": [3.42, -3.42]}, "with_spin_orbit": {"sizes_of_spin_moments_μB": {"Mn": 3.42}}, "without_it_on_the_same_k_points": {"sizes_of_spin_moments_μB": {"Mn": 3.42}}, "list_of_orders": [{"order": "the ground state's order (spins opposed in all of the Mn–Mn pairs at 2.95 Å, none at 3.65 Å and all at 5.94 Å)", "energy_meV_per_magnetic_atom": -23}, {"order": "parallel spins", "energy_meV_per_magnetic_atom": 0}, {"order": "spins opposed in all of the Mn–Mn pairs at 2.95 Å, half at 3.65 Å and all at 5.94 Å", "energy_meV_per_magnetic_atom": 15.7}, {"order": "spins opposed in all of the Mn–Mn pairs at 2.95 Å, half at 3.65 Å and none at 5.94 Å", "energy_meV_per_magnetic_atom": 18.2}]}, "ground_state": {"method": "r²SCAN+U", "program": "dft", "energy_above_hull_meV_per_atom": 0}, "notes_on_the_results": {"notes": ["By their coarse meshes of k-points, the list's energies can be several meV off.", "Spins are opposed in all of the Mn–Mn pairs at 2.93 Å and in none at 3.66 Å. The spins form (001) layers 1.5 to 2.9 Å apart, two up and two down.", "This is the lowest state found from 14 collinear starts. The list's distances and energies, per Mn, are from rougher runs with fewer k-points, on the structure relaxed from parallel spins. With the two compared states relaxed and with the full k-points, this state lies 24 meV per Mn below parallel spins. The list leaves out further states, from +28 up.", "The electrons with a U may settle in several states, and this is the lowest that a search found in this cell."]}}